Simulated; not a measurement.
{"formula": "Sr2Pd3Si2", "space_group": "C2/m", "property": "electric field gradients and quadrupole couplings", "method": {"name": "r²SCAN", "program": "our DFT code", "known_error": "In our tests on 74 crystals, 83 quadrupole couplings of various elements lay typically 10% from the measured ones, and within 25% four times in five, though small ones can be far off."}, "notes": ["The gradients are for atoms at rest. Vzz is the tensor's principal value of largest size. A coupling is the size of eQVzz/h, for the isotope's tabulated quadrupole moment Q (Stone, IAEA, INDC(NDS)-0833, 2021). A site's number counts its element's sites in the structure's order."], "caution": "Some of these results are doubtful; see the notes after them.", "values": {"sites": {"Sr": {"Vzz_1e21_V_per_m2": -7.57, "asymmetry": 0.55, "isotope": "87Sr", "quadrupole_coupling_size_MHz": 55.8, "highest_NQR_line_MHz": 9.08}, "Pd1": {"Vzz_1e21_V_per_m2": -13.0, "asymmetry": 0.48, "Vzz_axis": "towards a neighbouring Pd", "isotope": "105Pd", "quadrupole_coupling_size_MHz": 208, "highest_NQR_line_MHz": 59.8}, "Pd2": {"Vzz_1e21_V_per_m2": 10.3, "asymmetry": 0.82, "Vzz_axis": "at 63° to its shortest bond (to Si)", "isotope": "105Pd", "quadrupole_coupling_size_MHz": 165, "highest_NQR_line_MHz": 44.9}, "Si": {"Vzz_1e21_V_per_m2": -1.81, "asymmetry": 0.73}}}, "structure": {"cell": {"a": 11.493, "b": 3.958, "c": 7.25, "beta": 115.75}, "sites": [["Sr", "4i", 0.3732, 0, 0.2356], ["Pd", "2a", 0, 0, 0], ["Pd", "4i", 0.157, 0, 0.418], ["Si", "4i", 0.3538, 0, 0.7731]], "relaxed_in": "r²SCAN", "starting_structure": "a calculated one from the Alexandria database"}, "ground_state": {"method": "r²SCAN", "program": "our DFT code", "energy_above_hull_meV_per_atom": 76, "magnetic_order": "none"}, "notes_on_the_results": {"notes": ["By Löwdin's projections, Pd1's d orbitals hold 9.31 electrons, and dxy + dx²−y² − (dxz + dyz)/2 − dz² is +0.06, with z along the axis of Vzz; Pd2's d orbitals hold 9.32 electrons, and dxy + dx²−y² − (dxz + dyz)/2 − dz² is −0.12, with z along the axis of Vzz. These counts move charge from anions to cations, so they compare only between sites with like neighbours, and to about 0.03 electron. A positive imbalance makes Vzz more positive, but uneven p orbitals, which aren't counted, often outweigh it.", "The gradient at Pd1 and Pd2 is what is left of large parts that cancel. In our repeats of gradients over 0.3 × 10²¹ V/m² that passed our other checks, our DFT code's and VASP's sizes differed by over a quarter at 3 of 36 sites of Pd and 12 of 55 of Pt.", "At Sr and Si, a coarser mesh of k-points may change the gradient by up to a quarter, or by 0.04 × 10²¹ V/m² where it is small.", "Where the asymmetry is near 1, Vzz's sign and axis say little."]}, "run_times": {"this_property": ["Our DFT code, r²SCAN single point with electric field gradients, 2 runs (7 atoms): 13 s (1,323 k-points) and 21 s (2,916 k-points) on 16 vCPUs (AMD EPYC).", "Our DFT code, r²SCAN single point (7 atoms, 720 k-points): 10 s on 16 vCPUs (AMD EPYC).", "Together these used 12 vCPU-minutes."]}}